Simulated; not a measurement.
{"formula": "V2CrRh5", "space_group": "Pbam", "property": "relaxed structure and formation energy", "method": {"name": "r²SCAN", "program": "dft", "known_error": "On magnetic metals in our tests, it missed measured formation enthalpies by 0.08 eV per atom and volumes by 2% on average. Its competing phases and elements may have used any of our builds. Put on one zero, their energies agreed within 0.13 meV per atom in nine of ten, but about one magnetic run in fifty ended in another state."}, "notes": ["A learned potential took the relaxation's first steps, and DFT finished it. No distortion of lower symmetry was looked for, except any that an order of spins or orbitals brings, so the crystal may be unstable against one.", "The hull is built from a list of measured and predicted phases of these elements, in the same method. Most of those were relaxed by a learned potential and then loosely by DFT, which in a few left the potential's cell as it was.", "In our tests the cohesive energies of 22 transition metals missed by 0.4 eV per atom on average, and a compound carries its elements' errors in proportion.", "The states at the Fermi level are averaged over about 0.1 eV.", "A label such as Rh1 counts that element's sites, in the structure's order.", "The formation energy is relative to bcc V, antiferromagnetic bcc Cr and fcc Rh.", "Our list of phases has no other structure of this formula, so none was compared.", "r²SCAN puts the magnetic metals Cr, Fe and Co too low in energy beside many of their compounds, so one that has been made can seem unstable, most of all where that element is among its competing phases. In our tests, the formation energies of CoSb, Co₂P, Zr₂Co, HfCo₂, FeGe, FeSi and Cr₃Si lay about 0.1 to 0.2 eV per atom above measured ones, but those of Pt's alloys with Cr or Fe (CrPt₃, FePt, FePt₃ and Fe₃Pt) lay about as far below.", "r²SCAN can give a metal moments that are too large, or that the real one lacks, and can choose the wrong order."], "structure": {"cell": {"a": 5.323, "b": 10.614, "c": 3.818}, "sites": [["V", "4g", 0.2208, 0.3678, 0], ["Cr", "2b", 0, 0, 0.5], ["Rh", "2d", 0, 0.5, 0.5], ["Rh", "4g", 0.233, 0.1203, 0], ["Rh", "4h", 0.023, 0.7524, 0.5]], "relaxed_in": "r²SCAN", "before_relaxation": {"source": "a calculated one from the Alexandria database", "space_group": "Pbam", "cell": {"a": 5.359, "b": 10.688, "c": 3.825}, "sites": [["V", "4g", 0.2344, 0.3722, 0], ["Cr", "2b", 0, 0, 0.5], ["Rh", "2d", 0, 0.5, 0.5], ["Rh", "4g", 0.2331, 0.119, 0], ["Rh", "4h", 0.0206, 0.7545, 0.5]]}}, "values": {"formation_energy_eV_per_atom": -0.35, "energy_above_hull_meV_per_atom": 23, "cohesive_energy_eV_per_atom": 5.35, "band_gap_eV": 0.0, "states_at_fermi_level_per_eV_per_atom": 0.53, "unenhanced_sommerfeld_coefficient_mJ_per_K2_per_mol_of_atoms": 1.25, "density_g_per_cm3": 10.29, "volume_Å3_per_atom": 13.48, "magnetic_order": "antiferromagnetic", "kind_of_order_is_decided_in_this_method": true, "net_moment_μB_per_formula_unit": 0.0, "dimensions_of_bonding": 3, "is_polar": false, "nearest_neighbours_Å": {"V–Rh": 2.6, "Cr–Rh": 2.61}, "neighbours": {"V": "10 Rh at 2.60 to 2.73 Å and 2 Cr at 2.80 Å [cuboctahedron]", "Cr": "8 Rh (4 at 2.61, 2 at 2.63 and 2 at 2.66 Å) and 4 V at 2.80 Å [cuboctahedron]", "Rh1": "4 V at 2.64 Å, 2 Cr at 2.66 Å and 6 Rh (2 at 2.68 and 4 at 2.70 Å) [cuboctahedron]", "Rh2": "4 V at 2.60 to 2.73 Å, 2 Cr at 2.61 Å and 6 Rh (4 at 2.70 and 2 at 2.71 Å) [cuboctahedron]", "Rh3": "1 Cr at 2.63 Å, 4 V (2 at 2.64 and 2 at 2.65 Å) and 7 Rh at 2.66 to 2.71 Å [cuboctahedron]"}, "shortest_distances_of_other_pairs_Å": {"V–V": 3.65, "Cr–Cr": 3.82}, "lowest_mixture_of_other_formulas": [{"formula": "VRh3", "space_group": "P6_3/mmc", "share_of_atoms": 0.75, "formation_energy_eV_per_atom": -0.424, "structure_is_from": "the Materials Project"}, {"formula": "VRh", "space_group": "Cmmm", "share_of_atoms": 0.125, "formation_energy_eV_per_atom": -0.442, "structure_is_from": "the Materials Project"}, {"formula": "Cr", "share_of_atoms": 0.125}], "energy_above_that_mixture_meV_per_atom": 23}, "notes_on_the_results": {"notes": ["The VRh₃ in the mixture lies 9 meV per atom below a measured form, which is in space group Pm-3m (COD 1523066)."]}, "run_times": {"relaxation_and_ground_state": ["The learned potential PET-OMat, first guess at the structure, which DFT may not use (16 atoms): 8 s on 4 vCPUs (Intel Xeon).", "r²SCAN single point, 2 runs (16 atoms): 15 s (48 k-points, spin-polarised) and 25 s (216 k-points, light settings) on 4 vCPUs (AMD EPYC).", "r²SCAN single point, 13 runs (spin-polarised): from 15 s (32 atoms, 108 k-points, light settings) to 67 s (32 atoms, 120 k-points, light settings) on 16 vCPUs, summing to 6.6 min.", "r²SCAN relaxation, 3 runs (spin-polarised): from 43 s (16 atoms, 180 k-points, 6 steps) to 1.7 min (32 atoms, 96 k-points, 4 steps) on 16 vCPUs (Intel Xeon), summing to 3.1 min.", "r²SCAN single point with band energies (32 atoms, 210 k-points, bands at 126 k-points, spin-polarised): 3.1 min on 16 vCPUs (Intel Xeon).", "Together these used 3.5 vCPU-hours."]}}